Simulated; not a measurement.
{"formula": "BaZrAs2", "space_group": "R3m", "property": "relaxed structure and formation energy", "method": {"name": "r²SCAN+rVV10", "program": "dft"}, "notes": ["A learned potential took the relaxation's first steps, and DFT finished it. No distortion of lower symmetry was looked for, except any that an order of spins or orbitals brings, so the crystal may be unstable against one.", "The hull is built from a list of measured and predicted phases of these elements, in the same method. Most of those were relaxed by a learned potential and then loosely by DFT, which in a few left the potential's cell as it was.", "In our tests the cohesive energies of 22 transition metals missed by 0.4 eV per atom on average, and a compound carries its elements' errors in proportion.", "The states at the Fermi level are averaged over about 0.1 eV.", "A label such as As1 counts that element's sites, in the structure's order."], "values": {"formation_energy_eV_per_atom": -1.288, "energy_above_hull_meV_per_atom": 57, "cohesive_energy_eV_per_atom": 4.87, "band_gap_eV": 0.0, "states_at_fermi_level_per_eV_per_atom": 0.17, "unenhanced_sommerfeld_coefficient_mJ_per_K2_per_mol_of_atoms": 0.39, "density_g_per_cm3": 5.87, "volume_Å3_per_atom": 26.77, "magnetic_order": "none", "dimensions_of_bonding": 3, "is_polar": true, "nearest_neighbours_Å": {"Zr–As": 2.77, "Ba–As": 3.2}, "neighbours": {"Ba": "6 As (3 at 3.20 and 3 at 3.31 Å) [BaAs₆ trigonal prism]", "Zr": "6 As (3 at 2.77 and 3 at 2.79 Å) [ZrAs₆ octahedron, angles 87 to 94°]", "As1": "3 Zr at 2.77 Å and 3 Ba at 3.20 Å", "As2": "3 Zr at 2.79 Å and 3 Ba at 3.31 Å"}, "shortest_distances_of_other_pairs_Å": {"Ba–Zr": 3.87}, "lowest_mixture_of_other_formulas": [{"formula": "ZrAs", "space_group": "P6_3/mmc", "share_of_atoms": 0.5, "formation_energy_eV_per_atom": -1.352, "structure_is_from": "the Materials Project"}, {"formula": "Ba5As4", "space_group": "Cmce", "share_of_atoms": 0.281, "formation_energy_eV_per_atom": -1.375, "structure_is_by_analogy": true}, {"formula": "Ba3As4", "space_group": "Fdd2", "share_of_atoms": 0.219, "formation_energy_eV_per_atom": -1.213, "structure_is_by_analogy": true}], "energy_above_that_mixture_meV_per_atom": 40}, "structure": {"cell": {"a": 4.046, "c": 22.658}, "sites": [["Ba", "3a", 0, 0, 0], ["Zr", "3a", 0, 0, 0.1708], ["As", "3a", 0, 0, 0.5699], ["As", "3a", 0, 0, 0.7701]], "relaxed_in": "r²SCAN+rVV10", "before_relaxation": {"source": "a calculated one from the Alexandria database", "space_group": "R3m", "cell": {"a": 4.083, "c": 22.799}, "sites": [["Ba", "3a", 0, 0, 0], ["Zr", "3a", 0, 0, 0.1712], ["As", "3a", 0, 0, 0.5697], ["As", "3a", 0, 0, 0.7705]]}}, "notes_on_the_results": {"notes": ["Through its 6 As, Ba shares a face with 1 Zr, edges with 6 Ba and 3 Zr, and corners with 9 Zr. Through its 6 As, Zr shares a face with 1 Ba, edges with 3 Ba and 6 Zr, and corners with 9 Ba.", "The formation energy is relative to bcc Ba, ω-Zr (lower in r²SCAN+rVV10 than its usual form) and grey As.", "The crystal lies 57 meV per atom above another structure of this formula, one from Alexandria in space group R-3m. That structure has a formation energy of −1.345 eV per atom and 26.7 Å³ per atom, and is listed with 4 atoms in its primitive cell. On its own mesh of k-points, that structure's gap is zero in r²SCAN+rVV10.", "No moments survive from a start with parallel spins.", "It has no gap, as the valence and conduction bands overlap, by at least 0.49 eV."], "on_the_method": {"known_error": "On compounds with a large volume per atom in our tests, it missed measured formation enthalpies by 0.06 eV per atom and volumes by 1.7% on average. Its competing phases and elements may have used any of our builds. Put on one zero, their energies agreed within 0.13 meV per atom in nine of ten, but about one magnetic run in fifty ended in another state."}}, "run_times": {"relaxation_and_ground_state": ["The learned potential PET-MAD, first guess at the structure, which DFT may not use (4 atoms): 11 s on 4 vCPUs (Intel Xeon).", "r²SCAN+rVV10 single point, 3 runs (4 atoms): from 5 s (392 k-points, light settings) to 9 s (100 k-points, spin-polarised) on 4 vCPUs (AMD EPYC), summing to 20 s.", "r²SCAN+rVV10 relaxation (4 atoms, 392 k-points, 5 steps): 11 s on 4 vCPUs (AMD EPYC).", "r²SCAN+rVV10 relaxation (4 atoms, 2,646 k-points, 4 steps): 10 s on 16 vCPUs (AMD EPYC).", "r²SCAN+rVV10 single point with band energies, 3 runs (4 atoms, 400 k-points): from 6 s (bands at 15 k-points) to 19 s (bands at 213 k-points) on 4 vCPUs (AMD EPYC), summing to 31 s.", "r²SCAN+rVV10 single point with band energies (4 atoms, 400 k-points, bands at 739 k-points): 7 s on 16 vCPUs (AMD EPYC).", "Together these used 9.4 vCPU-minutes."]}}